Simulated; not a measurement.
{"formula": "Li15Pd4", "space_group": "I-43d", "property": "optical response and colour of a metal", "method": {"name": "r²SCAN", "program": "dft", "known_error": "In our tests on 21 metals, its reflectance near 633 nm missed the measured one by 4 percentage points in the median, but by 19 to 28 in copper, TiN and AuAl₂, and in an earlier test by 38 in VN."}, "notes": ["The spectrum is that of independent particles, without local fields or spin–orbit coupling. The free electrons' damping isn't calculated, but taken as 0.1 eV. The transitions between bands are smeared by 0.1 eV, and their lifetimes, which would smooth peaks and dips, are left out.", "A reflectance is a flat surface's at normal incidence, and the colour is that of its mirror reflection in daylight. They and ε are means over polarisations. The film is free-standing and has that mean ε, and the sunlight is AM1.5G. The sphere is far smaller than the wavelength, and a value for a range is a mean over photon energy.", "The lowest plasmon is taken as the first energy at which ε₁ rises through zero with an ε₂ under 2, or under 5 if that zero is sharp. The strongest peak of energy loss can lie far higher."], "values": {"unscreened_plasma_energy_of_free_electrons_eV": 3.17, "lowest_plasmon_eV": 6.99, "interband_onset_eV": null, "reflectance_percent": {"450 nm": 53, "550 nm": 65, "633 nm": 75, "650 nm": 77}, "permittivity_at_633_nm": {"ε1": -9.7, "ε2": 5.6}, "interband_ε2": {"0.5 eV": 98, "0.75 eV": 53, "1 eV": 31, "1.25 eV": 21, "1.5 eV": 12, "2 eV": 5.6, "3 eV": 5.6, "5 eV": 1.7}, "plasmonic_quality_−ε1/ε2_at_633_nm": 1.7, "colour_CIELAB": {"L*": 85, "a*": 4, "b*": 11, "C*": 11}, "sunlight_absorbed_by_an_opaque_piece_percent": 27, "daylight_through_a_10_nm_film_percent": 51, "absorption_of_a_small_sphere_in_water_um2_per_um3": {"400 to 700 nm": 39, "700 to 1350 nm": 3.6}, "mean_interband_ε2_from_800_to_2500_nm": 38}, "structure": {"cell": {"a": 10.6}, "sites": [["Li", "12a", 0.375, 0, 0.25], ["Li", "48e", 0.0398, 0.38, 0.1545], ["Pd", "16c", 0.2049, 0.2049, 0.2049]], "relaxed_in": "r²SCAN", "starting_structure": "a calculated one from the Materials Project"}, "ground_state": {"method": "r²SCAN", "program": "dft", "energy_above_hull_meV_per_atom": 0, "magnetic_order": "none"}, "notes_on_the_results": {"notes": ["With the transitions between bands, the lowest plasmon lies at 6.99 eV, where the mean ε₁ rises through zero and ε₂, with the free electrons' part, is 0.53.", "The mean ε₂ of the transitions between bands is already over 1 at 0.3 eV, the lowest energy that is looked at, so no onset is given. A clear window, in which it stays under 1 just above the plasmon, is looked for only where the plasmon lies under 5 eV.", "The absorption of a small sphere of it in water has no strong, clear peak between 0.5 and 5 eV, but rises to 207 μm² per μm³ by 5 eV. The sphere's plasmon needs ε₁ near −3.5 and a small ε₂."]}, "run_times": {"this_property": ["r²SCAN single point with independent-particle optics (38 atoms, 5×5×5 k-mesh, 336 bands, k·p interpolation between the k-points): 73 s on 16 vCPUs (AMD EPYC)."]}}